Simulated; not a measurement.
{"material": "P4/mmm PdHg(110) on Fm-3m Rh(110)", "family": "joints between two conductors", "design": {"substrate": "Rh", "film": "PdHg", "fit": 1}, "method": "One abrupt interface between two stoichiometric slabs in vacuum, at 0 K, with the film strained to the substrate. Each crystal was relaxed beforehand in r²SCAN+rVV10 in VASP. The learned potential PET-MAD ranked its faces and endings, and with D3 chose the arrangement, and but for a ferromagnet set the film's thinning and inner displacements and each slab's far face, which DFT holds as they are. r²SCAN+rVV10 in our DFT code (PAW, 480 eV, dipole correction) relaxed up to 6 Å on each side of the interface, and the same atoms of each slab alone, for up to three pairs of endings. The values are those of the pair with the highest work of separation less what its two cuts cost in the potential.", "check_against_measurements": {"summary": "The works were compared with published values for 30 pairs. The 6 pairs of solid elements, whose values rest on estimated surface energies, were 0.27 J/m² off (root mean square), but the 24 of a metal on a carbide, nitride or boride, mostly measured as liquid drops and then raised by 28% (the median by which the solid metals' calculated surface energies exceed their liquids' measured surface tensions), were 1.3 J/m² too high on average, and their differences hardly beat predicting none (1.15 against 1.26 J/m²). The work functions of 41 faces, nearly all of elements, were 0.31 eV off, and 0.11 eV too low on average. Works between other compounds, and the distance, are unchecked. About a fifth of the library was added after this comparison: most of its magnets, ordered alloys and semimetals, every crystal of over 24 atoms, and those with Pr, Nd or a noble gas.", "properties": {"work of separation": {"bar": "missed, with an error in a change of 1.18 J/m², against a bar of 0.45 and 1.44 for predicting no change", "least_change_taken_as_resolved": "1.45 J/m²"}, "contact potential": {"bar": "missed, with an error in a change of 0.41 eV, against a bar of 0.30 and 0.82 for predicting no change", "least_change_taken_as_resolved": "0.45 eV"}}}, "warnings": ["Nothing tests whether the two crystals would react, or whether this interface could be grown. Other faces, endings or oxygen contents can give very different values."], "substrate": {"formula": "Rh", "space_group": "Fm-3m", "lattice_lengths_A": [3.795, 3.795, 3.795], "face": "(110)", "cells_in_the_ending": 1, "outer_planes_before_relaxing": "Rh, Rh at 1.3 Å, Rh at 2.7 Å", "bare_work_function_eV": 4.55}, "film": {"formula": "PdHg", "space_group": "P4/mmm", "lattice_lengths_A": [3.03, 3.03, 3.791], "face": "(110)", "cells_in_the_ending": 1, "outer_planes_before_relaxing": "PdHg, PdHg at 2.1 Å", "bare_work_function_eV": 4.45}, "fit": "3 cells of PdHg(110) on 5 of Rh(110), with [001] along [001], in 50.9 Å² and 81 atoms; the film is strained by +4.4% and +0.1% in the plane and −2.5% along its normal", "values": {"work_of_separation_J_per_m2": 3.03, "shortest_distance_across_A": 2.52, "contact_potential_eV": -0.1}, "standard_errors": {}, "definitions": {"work_of_separation_J_per_m2": "The energy to part the interface into two relaxed slabs, with the film still strained.", "shortest_distance_across_A": "The shortest distance between an atom of the substrate and one of the film.", "contact_potential_eV": "The film's work function less the substrate's, on the bare faces that join."}, "search": ["the learned potential PET-MAD, with D3's dispersion, relaxed 32 placings, and has a work of separation of 2.92 J/m² for this one", "PdHg ends, before relaxing and in one cell of its face, in PdHg, PdHg at 2.1 Å"], "other_endings": [], "bonding": "shortest distance across 2.52 Å (Pd–Rh, the film's atom first); contacts within 1.17 times their covalent radii and 0.7 Å of both atoms' shortest: Pd–Rh 11.8 per nm² at 2.52–3.13 Å, Hg–Rh 23.6 per nm² at 2.73–3.07 Å", "structure": {"cell_A": [[0.0, 3.794, 0.0], [-13.416, 0.0, 0.0], [0.0, 0.0, 38.4]], "symbols": "Rh Rh Rh Rh Rh Rh Rh Rh Rh Rh Rh Rh Rh Rh Rh Rh Rh Rh Rh Rh Rh Rh Rh Rh Rh Rh Rh Rh Rh Rh Rh Rh Rh Rh Rh Rh Rh Rh Rh Rh Rh Rh Rh Rh Rh Pd Hg Pd Hg Pd Hg Pd Hg Pd Hg Pd Hg Pd Hg Pd Hg Pd Hg Pd Hg Pd Hg Pd Hg Pd Hg Pd Hg Pd Hg Pd Hg Pd Hg Pd Hg", "substrate_atoms": 45, "positions_from_the_learned_potential_A": [[-10.73, 3.79, 7.58], [-9.39, 1.9, 8.79], [-8.05, 0.0, 10.15], [-9.39, 1.9, 11.52], [-10.73, 0.0, 12.81], [-9.4, 1.9, 14.16], [-10.73, 3.79, 15.55], [-9.39, 1.9, 16.88], [-10.73, 3.79, 18.19], [-8.04, 3.79, 7.58], [-6.71, 1.9, 8.79], [-5.36, 0.0, 10.15], [-6.71, 1.9, 11.52], [-8.05, 0.0, 12.81], [-6.71, 1.9, 14.14], [-8.05, 0.0, 15.48], [-6.7, 1.9, 16.85], [-8.01, 3.79, 18.08], [-5.36, 3.79, 7.58], [-4.02, 1.9, 8.79], [-2.68, 0.0, 10.15], [-4.02, 1.9, 11.52], [-5.37, 0.0, 12.81], [-4.02, 1.9, 14.15], [-5.36, 3.79, 15.5], [-4.02, 1.9, 16.85], [-5.36, 3.79, 18.12], [-2.68, 3.79, 7.58], [-1.34, 1.9, 8.79], [-13.41, 0.0, 10.15], [-1.34, 1.9, 11.52], [-2.68, 0.0, 12.81], [-1.34, 1.9, 14.14], [-2.68, 3.79, 15.5], [-1.35, 1.9, 16.85], [-2.68, 3.79, 18.12], [-13.41, 3.79, 7.58], [-12.07, 1.9, 8.79], [-10.73, 0.0, 10.15], [-12.07, 1.9, 11.52], [0.0, 0.0, 12.81], [-12.07, 1.9, 14.15], [-13.41, 0.0, 15.48], [-12.07, 1.9, 16.88], [-0.04, 3.79, 18.08], [-6.25, 3.78, 30.49], [-8.48, 1.88, 30.82], [-8.48, 3.78, 28.57], [-6.25, 1.88, 28.53], [-6.26, 3.78, 26.47], [-8.49, 1.88, 26.48], [-8.45, 3.78, 24.45], [-6.21, 1.88, 24.35], [-6.26, 3.78, 22.18], [-8.45, 1.89, 22.42], [-8.68, 3.79, 20.5], [-6.47, 1.89, 19.9], [-1.77, 3.78, 30.49], [-4.01, 1.88, 30.82], [-4.01, 3.78, 28.57], [-1.78, 1.88, 28.53], [-1.79, 3.78, 26.47], [-4.02, 1.88, 26.48], [-4.02, 3.78, 24.37], [-1.83, 1.88, 24.35], [-1.79, 3.78, 22.18], [-4.02, 1.87, 22.27], [-4.02, 3.77, 20.37], [-1.58, 1.89, 19.9], [-10.72, 3.78, 30.49], [-12.96, 1.88, 30.82], [-12.95, 3.78, 28.57], [-10.72, 1.88, 28.53], [-10.73, 3.78, 26.47], [-12.96, 1.88, 26.48], [-13.0, 3.78, 24.45], [-10.73, 1.89, 24.43], [-10.73, 3.79, 22.42], [-13.01, 1.89, 22.42], [-12.79, 3.79, 20.5], [-10.73, 1.89, 20.16]], "relaxed_positions_A": [[-10.73, 3.79, 7.58], [-9.39, 1.9, 8.79], [-8.05, 0.0, 10.15], [-9.39, 1.9, 11.52], [-10.73, 0.0, 12.81], [-9.39, 1.9, 14.16], [-10.73, 3.79, 15.52], [-9.39, 1.9, 16.86], [-10.73, 3.79, 18.17], [-8.04, 3.79, 7.58], [-6.71, 1.9, 8.79], [-5.36, 0.0, 10.15], [-6.71, 1.9, 11.52], [-8.05, 0.0, 12.81], [-6.71, 1.9, 14.15], [-8.06, -0.0, 15.49], [-6.7, 1.9, 16.84], [-8.01, 3.79, 18.07], [-5.36, 3.79, 7.58], [-4.02, 1.9, 8.79], [-2.68, 0.0, 10.15], [-4.02, 1.9, 11.52], [-5.37, 0.0, 12.81], [-4.02, 1.9, 14.15], [-5.36, 3.79, 15.49], [-4.02, 1.9, 16.84], [-5.36, 3.79, 18.11], [-2.68, 3.79, 7.58], [-1.34, 1.9, 8.79], [-13.41, 0.0, 10.15], [-1.34, 1.9, 11.52], [-2.68, 0.0, 12.81], [-1.34, 1.9, 14.15], [-2.69, 3.79, 15.49], [-1.34, 1.9, 16.84], [-2.68, 3.79, 18.11], [-13.41, 3.79, 7.58], [-12.07, 1.9, 8.79], [-10.73, 0.0, 10.15], [-12.07, 1.9, 11.52], [0.0, 0.0, 12.81], [-12.07, 1.9, 14.16], [-13.41, -0.0, 15.49], [-12.07, 1.9, 16.86], [-0.03, 3.79, 18.07], [-6.25, 3.78, 30.49], [-8.49, 1.88, 30.81], [-8.48, 3.79, 28.56], [-6.25, 1.89, 28.52], [-6.26, 3.78, 26.46], [-8.49, 1.89, 26.47], [-8.45, 3.78, 24.44], [-6.21, 1.89, 24.34], [-6.26, 3.78, 22.19], [-8.46, 1.89, 22.41], [-8.65, 3.79, 20.51], [-6.44, 1.89, 19.9], [-1.78, 3.78, 30.49], [-4.01, 1.88, 30.81], [-4.01, 3.79, 28.56], [-1.78, 1.89, 28.52], [-1.79, 3.78, 26.46], [-4.02, 1.89, 26.47], [-4.02, 3.78, 24.36], [-1.83, 1.89, 24.34], [-1.78, 3.78, 22.19], [-4.02, 1.88, 22.26], [-4.02, 3.77, 20.38], [-1.6, 1.89, 19.9], [-10.72, 3.78, 30.49], [-12.96, 1.88, 30.81], [-12.95, 3.79, 28.56], [-10.72, 1.89, 28.52], [-10.73, 3.78, 26.46], [-12.96, 1.89, 26.47], [-13.01, 3.78, 24.44], [-10.73, 1.89, 24.41], [-10.73, 3.78, 22.41], [-13.0, 1.89, 22.41], [-12.81, 3.79, 20.51], [-10.73, 1.89, 20.14]], "largest_force_eV_per_A": 0.023}, "run_times": ["structure search with the learned potential PET-MAD and D3 (81 atoms): 88 s on 16 vCPUs (AMD EPYC).", "r²SCAN+rVV10 relaxation of a slab in our DFT code, 3 runs (36 to 81 atoms): 51 to 153 s each on 16 vCPUs (AMD EPYC, Intel Xeon).", "r²SCAN+rVV10 single point of a slab in our DFT code, 3 runs (36 to 81 atoms): 26 to 238 s each on 16 vCPUs (AMD EPYC)."]}